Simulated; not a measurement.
{"formula": "RbZnBP2O8", "space_group": "P-1", "property": "Seebeck coefficient against doping and temperature", "of": {"carriers": "electrons"}, "method": {"name": "Boltzmann equation at a constant relaxation time, on HSE06's bands with spin–orbit coupling, as our own script fitted them to its levels and r²SCAN's", "program": "The DFT code and BoltzTraP2 26.3.1", "known_error": "In our only tests with gaps over 1 eV in r²SCAN, on three oxides and TiCoSb, whose gaps reach 2.2 eV, it fell short of all 14 measured coefficients, typically by a third."}, "notes": ["BoltzTraP2 interpolated the bands from 166 k-points that symmetry leaves distinct, and misses further points near the edges by about 2 meV.", "Each mass is that of one parabolic band with as many electrons and the same conductivity or Seebeck coefficient.", "The values without an axis are for grains of all orientations side by side. In so low a symmetry the axes are the conductivity's principal ones, which are found anew at each doping and temperature.", "While one sign of carrier conducts, the coefficient depends on how the relaxation time changes with energy, and not on its length. The second set of values has scattering in proportion to the density of states, which in doped crystals missed measurements by more, nearly always falling short, and sometimes had the wrong sign.", "The highest power factor is sought among the dopings of 10¹⁷ to 10²¹ per cm³ that give the coefficient the carriers' own sign, and leave the Fermi level within 0.5 eV of the gap.", "Doping only moves the Fermi level in the static crystal's bands, which is crude at 10²¹ per cm³. Phonon drag and polarons are left out, and whether the crystal can be so doped or so heated isn't calculated.", "The remaining notes are on the crystal's structure and ground state.", "The gap in r²SCAN is typically 20 to 30% too narrow, by our tests."], "caution": "Some of these results are doubtful; see the notes after them.", "structure": {"cell": {"a": 7.46, "b": 7.632, "c": 7.855, "alpha": 118.78, "beta": 101.7, "gamma": 103.62}, "sites": [["Rb", "2i", 0.229, 0.3367, 0.0852], ["Zn", "2i", 0.3016, 0.7058, 0.7585], ["B", "2i", 0.2016, 0.9251, 0.4314], ["P", "2i", 0.0499, 0.2211, 0.4158], ["P", "2i", 0.465, 0.8877, 0.2234], ["O", "2i", 0.0519, 0.7515, 0.4225], ["O", "2i", 0.0935, 0.818, 0.7797], ["O", "2i", 0.095, 0.0127, 0.3353], ["O", "2i", 0.2379, 0.4206, 0.5201], ["O", "2i", 0.3036, 0.8139, 0.3005], ["O", "2i", 0.3356, 0.0967, 0.6467], ["O", "2i", 0.4118, 0.6993, 0.0009], ["O", "2i", 0.4808, 0.1006, 0.2484]], "relaxed_in": "r²SCAN", "starting_structure": "a measured one from the Crystallography Open Database"}, "values": {"net_doping_per_cm3": [1e+18, 1e+19, 1e+20, 1e+21], "seebeck_coefficient_microvolt_per_K": {"300 K": [-416, -224, -75, null], "600 K": [-506, -310, -133, null], "900 K": [-560, -363, -177, null]}, "seebeck_coefficient_with_scattering_by_density_of_states_microvolt_per_K": {"300 K": [-366, -180, -50, null], "600 K": [-457, -263, -96, null], "900 K": [-510, -313, -132, null]}, "seebeck_coefficient_by_axis_microvolt_per_K": {"best conducting": {"300 K": [-416, -225, -75, null], "600 K": [-507, -311, -134, null], "900 K": [-561, -364, -178, null]}, "second": {"300 K": [-416, -224, -75, null], "600 K": [-506, -310, -133, null], "900 K": [-559, -362, -176, null]}, "third": {"300 K": [-415, -224, -75, null], "600 K": [-506, -310, -133, null], "900 K": [-559, -362, -176, null]}}, "conductivity_over_relaxation_time_1e18_per_ohm_m_s": {"300 K": [0.051, 0.5, 4.9, null], "600 K": [0.049, 0.49, 4.8, null], "900 K": [0.048, 0.48, 4.7, null]}, "conductivity_over_relaxation_time_by_axis_1e18_per_ohm_m_s": {"best conducting": {"300 K": [0.053, 0.53, 5.1, null], "600 K": [0.052, 0.52, 5.1, null], "900 K": [0.051, 0.5, 4.9, null]}, "second": {"300 K": [0.052, 0.52, 5.0, null], "600 K": [0.051, 0.5, 4.9, null], "900 K": [0.049, 0.49, 4.8, null]}, "third": {"300 K": [0.047, 0.47, 4.5, null], "600 K": [0.045, 0.45, 4.4, null], "900 K": [0.044, 0.44, 4.3, null]}}, "fermi_level_above_the_conduction_band_bottom_eV": {"300 K": [-0.06, 0.01, 0.14, null], "600 K": [-0.17, -0.05, 0.12, null], "900 K": [-0.31, -0.13, 0.09, null]}, "conductivity_mass_in_electron_masses": {"300 K": [0.56, 0.56, 0.58, null], "600 K": [0.57, 0.57, 0.59, null], "900 K": [0.59, 0.59, 0.6, null]}, "seebeck_mass_in_electron_masses": {"300 K": [0.55, 0.55, 0.56, null], "600 K": [0.55, 0.55, 0.56, null], "900 K": [0.56, 0.56, 0.56, null]}, "highest_power_factor_over_relaxation_time_1e10_W_per_m_K2_s": {"300 K": 3.1, "600 K": 8.5, "900 K": 15}, "doping_at_that_power_factor_per_cm3": {"300 K": 4e+19, "600 K": 1e+20, "900 K": 2e+20}, "seebeck_coefficient_at_that_power_factor_microvolt_per_K": {"300 K": -130, "600 K": -136, "900 K": -134}, "gap_of_these_bands_eV": 6.99}, "ground_state": {"method": "r²SCAN", "program": "dft", "energy_above_hull_meV_per_atom": 0, "magnetic_order": "none"}, "notes_on_the_results": {"notes": ["The bands are r²SCAN's, corrected by a fit to HSE06's own levels at 40 k-points. Near the edges the fit misses a point that is left out of it by about 5 meV, on average.", "The bands have a gap of 6.99 eV, against a gap of 5.75 eV in r²SCAN with spin–orbit coupling.", "Within 0.3 eV of their bottom, the conduction bands have minima at Γ (one valley).", "A null Seebeck coefficient at one doping is where the Fermi level would lie over 0.5 eV beyond the gap, which wasn't calculated."]}, "run_times": {"this_property": ["r²SCAN+SOC single point with band energies, 7 runs (26 atoms, 3×3×3 k-mesh): from 15 s (bands at 12 k-points) to 65 s (bands at 63 k-points) on 16 vCPUs, summing to 4.7 min.", "Gaussian-process model of a hybrid's correction to the bands, 3 runs: 1 to 3 s each on 4 vCPUs (AMD EPYC), summing to 6 s.", "HSE06+SOC single point with band energies, 4 runs (26 atoms, 18 k-points, light settings): from 69 s (bands at 6 k-points) to 2.8 min (bands at 9 k-points) on 32 vCPUs, summing to 8.8 min.", "BoltzTraP2, band interpolation and Boltzmann transport (26 atoms, 13 bands, 166 irreducible k-points): 8 s on 4 vCPUs (AMD EPYC).", "BoltzTraP2, band interpolation and search for valleys (26 atoms, 13 bands, 166 irreducible k-points): 4 s on 4 vCPUs (AMD EPYC).", "Together these used 6.0 vCPU-hours."]}}